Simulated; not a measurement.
{"formula": "CoTe2O5", "space_group": "Pbcn", "property": "effective masses", "method": {"name": "r²SCAN+U without spin–orbit coupling or phonons, as the bare bands' conductivity masses, averaged over each edge's carriers at 300 K", "program": "The DFT code and BoltzTraP2 26.3.1", "known_error": "We have no test on magnets, whose masses depend strongly on the functional and the U."}, "notes": ["A carrier's mass is the harmonic mean over directions.", "The distance to the next band is the least at one k-point, among the states within 0.1 eV of the edge.", "Spin–orbit coupling on its heavy atoms can change the masses markedly.", "The moments are held in their order, which a real crystal may have lost at 300 K. Another order, even of nearly the same energy, can halve or double a heavy mass.", "These masses can depend strongly on the U, and with the same U two codes differed by a quarter in one of our tests. Real carriers in such a crystal may hop as small polarons, which are left out.", "The remaining notes are on the crystal's structure and ground state.", "In our tests on oxides, the gap in r²SCAN with a U missed measured ones by 0.5 eV on average, and was about as often too wide as too narrow.", "r²SCAN+U can choose the wrong magnetic order, or give one to a crystal that really has none."], "caution": "The crystal's structure or ground state is in some doubt; see the notes after the results.", "structure": {"cell": {"a": 7.347, "b": 10.709, "c": 5.977}, "sites": [["Co", "4c", 0, 0.0613, 0.25], ["Te", "8d", 0.1338, 0.3467, 0.4899], ["O", "4c", 0, 0.4403, 0.25], ["O", "8d", 0.152, 0.0628, 0.9494], ["O", "8d", 0.1899, 0.2089, 0.3077]], "relaxed_in": "r²SCAN+U (U = 2.3 eV on Co)", "starting_structure": "a calculated one from the Materials Project"}, "values": {"electron_mass_mₑ": 1.1, "electron_masses_by_direction_mₑ": {"along c": 0.66, "along b": 1.6, "along a": 1.9}, "electron_density_of_states_mass_mₑ": 1.3, "effective_density_of_conduction_states_at_300_K_per_cm3": 3.5e+19, "conduction_bottom_at": "Γ", "distance_to_the_next_conduction_band_of_its_spin_eV": 0.29, "hole_mass_mₑ": 0.72, "hole_masses_by_direction_mₑ": {"along c": 0.41, "along b": 1.1, "along a": 1.2}, "hole_density_of_states_mass_mₑ": 0.79, "effective_density_of_valence_states_at_300_K_per_cm3": 1.8e+19, "valence_top_at": "Γ", "distance_to_the_next_valence_band_of_its_spin_eV": 0.38}, "ground_state": {"method": "r²SCAN+U", "program": "dft", "energy_above_hull_meV_per_atom": 25, "magnetic_order": "antiferromagnetic"}, "notes_on_the_results": {"notes": ["The remaining notes are on the crystal's structure and ground state.", "Another structure of this formula, one from the Materials Project in space group Pnma, lies 10 meV per atom below the crystal."]}, "run_times": {"this_property": ["r²SCAN+U single point with band energies, 6 runs (32 atoms, 80 k-points, spin-polarised): from 53 s (bands at 30 k-points) to 5.9 min (bands at 320 k-points) on 16 vCPUs, summing to 23 min.", "BoltzTraP2, band interpolation and Boltzmann transport (32 atoms, 12 bands, 461 irreducible k-points): 10 s on 4 vCPUs (Intel Xeon).", "Together these used 6.0 vCPU-hours."]}}